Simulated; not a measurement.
{"formula": "Fe2AlGe", "space_group": "P4/mmm", "property": "magnetic moments under pressure", "method": {"name": "r²SCAN, from cells of slightly less and more volume with the shape and atoms relaxed, at 0 K", "program": "dft", "known_error": "In our tests of r²SCAN on three strongly magnetic metals, the net moment's fall with pressure was within 12% of the measured one in two of them, but three times too small in YFe₂, and in 29 crystals whose d ln m/d ln V was 1 or more, another meta-GGA found no magnetic order in half, and typically differed by a factor of two in the rest."}, "notes": ["The remaining notes are on the crystal's structure and ground state.", "r²SCAN puts the magnetic metals Cr, Fe and Co too low in energy beside many of their compounds, so one that has been made can seem unstable, most of all where that element is among its competing phases.", "r²SCAN can give a metal moments that are too large, or that the real one lacks, and can choose the wrong order."], "caution": "Some of these results are doubtful; see the notes after them.", "structure": {"cell": {"a": 2.906, "c": 5.817}, "sites": [["Fe", "2g", 0, 0, 0.2598], ["Al", "1c", 0.5, 0.5, 0], ["Ge", "1d", 0.5, 0.5, 0.5]], "relaxed_in": "r²SCAN", "starting_structure": "a calculated one from the Alexandria database"}, "values": {"log_moment_slope_with_log_volume": 2.39, "hydrostatic_bulk_modulus_GPa": 115}, "ground_state": {"method": "r²SCAN", "program": "dft", "energy_above_hull_meV_per_atom": 191, "magnetic_order": "antiferromagnetic"}, "notes_on_the_results": {"notes": ["With 2% less and more volume (steps of 0.02 in ln V), and the shape and atoms relaxed, in the same magnetic order, the pressure changes by +2.39 and −2.21 GPa, which is a bulk modulus of 115 GPa. Each 1% of volume changes a by 0.31% and c by 0.38%.", "The integral of the spin density's size, which is 1.04 μB per atom, changes by −4.99% when squeezed and by +4.58% when stretched, so d ln m/d ln V is 2.39.", "Its elastic constants didn't settle whether the structure is mechanically stable, and these results are for it with its symmetry kept.", "The remaining notes are on the crystal's structure and ground state.", "In its magnetic order, a distortion strains the crystal by up to 1.3%, which is averaged out in the structure that is given."]}, "run_times": {"this_property": ["r²SCAN relaxation in a fixed cell, 8 runs (8 atoms, 882 k-points, spin-polarised): from 15 s (2 steps) to 25 s (3 steps) on 16 vCPUs (AMD EPYC), summing to 2.4 min."]}}